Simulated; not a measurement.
{"formula": "PrTaO4", "space_group": "P2_1/c", "property": "band gap under pressure", "method": {"name": "r²SCAN, from cells of slightly less and more volume with the shape and atoms relaxed, at 0 K", "program": "our DFT code", "known_error": "In our tests of r²SCAN on nine mostly stiff crystals without moments, the gap's dE/d ln V was on average 1.0 eV from the measured one and its dE/dP 7 meV per GPa, though a soft crystal's error per GPa can be many times that; none of those tests used our PAW files with 4f in the core."}, "notes": ["The slopes leave out spin–orbit coupling, which can change them.", "The remaining notes are on the crystal's structure and ground state.", "A real form can lie above another if it is made at high pressure or temperature. DFT can also misrank two forms, as r²SCAN puts rutile above anatase, and hcp Co above bcc.", "Pr is calculated as trivalent, with its 4f electrons held in the core, so their moment and levels are left out. Its PAW file is pslibrary's, regenerated with an added f projector that was set by agreement with VASP.", "Pr's filled 4f level can really lie above the anions' bands, and narrow the gap greatly.", "The gap in r²SCAN is usually too narrow, unless a real 4f level lies inside it.", "The ground state's values with spin–orbit coupling are our DFT code's without it, plus the changes that VASP finds in r²SCAN, since our DFT code can't add it with our PAW files that hold 4f electrons in the core."], "caution": "Some of these results are doubtful; see the notes after them.", "structure": {"cell": {"a": 7.638, "b": 5.536, "c": 7.766, "beta": 100.51}, "sites": [["Pr", "4e", 0.1544, 0.2236, 0.4008], ["Ta", "4e", 0.334, 0.7324, 0.195], ["O", "4e", 0.1176, 0.5161, 0.17], ["O", "4e", 0.1684, 0.5107, 0.6321], ["O", "4e", 0.3336, 0.6562, 0.9457], ["O", "4e", 0.443, 0.0896, 0.7946]], "relaxed_in": "r²SCAN", "starting_structure": "a calculated one from the Materials Project"}, "values": {"gap_slope_with_pressure_meV_per_GPa": null, "gap_slope_with_log_volume_eV": null, "least_direct_gap_slope_with_log_volume_eV": null, "hydrostatic_bulk_modulus_GPa": 146}, "ground_state": {"method": "r²SCAN", "program": "our DFT code", "energy_above_hull_meV_per_atom": 14, "band_gap_eV": 4.11, "band_gap_with_spin_orbit_eV": 4.05, "magnetic_order_without_4f_moments": "none"}, "notes_on_the_results": {"notes": ["With 2% less and more volume (steps of 0.02 in ln V), and the shape and atoms relaxed, the pressure changes by +3.13 and −2.71 GPa, which is a bulk modulus of 146 GPa. Each 1% of volume changes a by 0.54%, b by 0.23% and c by 0.25%, and the angles too.", "The r²SCAN gap changes by +18 meV when squeezed and by +15 meV when stretched. Those make no single slope. The squeezed side alone gives a dE/d ln V of −0.90 eV and the stretched side 0.76, and neither counts as a result.", "The least direct gap changes by +14 meV when squeezed and by +15 meV when stretched. Those make no single slope. The squeezed side alone gives a dE/d ln V of −0.68 eV and the stretched side 0.74, and neither counts as a result.", "The remaining notes are on the crystal's structure and ground state.", "The crystal lies 14 meV per atom above another structure of this formula, one built by analogy with a form of NdTaO₄, in space group P2/c."]}, "run_times": {"this_property": ["Our DFT code, r²SCAN relaxation in a fixed cell, 9 runs (24 atoms, 120 k-points): from 37 s (6 steps) to 68 s (7 steps) on 16 vCPUs (Intel Xeon), summing to 7.8 min.", "Our DFT code, r²SCAN single point with band energies, 3 runs (24 atoms, 32 k-points, bands at 59 k-points): 10 to 21 s each on 16 vCPUs (Intel Xeon), summing to 49 s.", "Together these used 2.3 vCPU-hours."]}}